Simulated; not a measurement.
{"formula": "Nb12WAl3", "space_group": "Pmmm", "property": "plasma frequency and Fermi velocity", "method": {"name": "r²SCAN", "program": "The DFT code and BoltzTraP2 26.3.1", "known_error": "In our tests on 28 metals, its plasma frequencies missed the measured ones by 13% in the median and were mostly too high, most of all in the magnets Fe and FeSn, at 1.7 and 2.6 times the measured."}, "notes": ["BoltzTraP2 interpolated the bands from 2268 irreducible k-points. The sums over the Fermi surface are at 300 K, without spin–orbit coupling. The plasma frequency is Drude's, unscreened. All electrons are taken to have one mean free path λ, which isn't calculated. Correlations that make electrons heavier are left out."], "structure": {"cell": {"a": 5.182, "b": 5.228, "c": 10.324}, "sites": [["Nb", "2i", 0.2547, 0, 0], ["Nb", "2j", 0.2575, 0, 0.5], ["Nb", "2r", 0, 0.5, 0.123], ["Nb", "2r", 0, 0.5, 0.3745], ["Nb", "4v", 0.5, 0.2547, 0.2492], ["W", "1f", 0.5, 0.5, 0], ["Al", "1h", 0.5, 0.5, 0.5], ["Al", "2q", 0, 0, 0.251]], "relaxed_in": "r²SCAN", "starting_structure": "a calculated one from the Alexandria database"}, "values": {"plasma_frequency_eV": 2.93, "rms_fermi_velocity_1e5_m_per_s": 2.48, "resistivity_times_mean_free_path_1e-16_ohm_m2": 15.5, "lowest_plasma_frequency_eV": 2.68, "highest_plasma_frequency_eV": 3.07, "resistivity_times_mean_free_path_along_best_axis_1e-16_ohm_m2": 14.3, "resistivity_times_mean_free_path_along_worst_axis_1e-16_ohm_m2": 18.5}, "ground_state": {"method": "r²SCAN", "program": "dft", "energy_above_hull_meV_per_atom": 12, "magnetic_order": "none"}, "notes_on_the_results": {"notes": ["The plasma frequency is 3.07 eV along a, 3.02 along c and 2.68 along b, with a root mean square of 2.93. On their own k-mesh, these sums have 0.93 states per eV and atom at the Fermi level.", "The resistivity times λ is 14.3 × 10⁻¹⁶ Ω m² along c, 14.4 along a and 18.5 along b, with a harmonic mean of 15.5."]}, "run_times": {"this_property": ["r²SCAN single point with band energies, 11 runs (16 atoms, 180 k-points): from 12 s (bands at 64 k-points) to 42 s (bands at 756 k-points) on 16 vCPUs (AMD EPYC), summing to 5.2 min.", "BoltzTraP2, band interpolation and Boltzmann transport, 5 runs (16 atoms): from 5 s (12 bands, 64 irreducible k-points) to 39 s (13 bands, 2,268 irreducible k-points) on 4 vCPUs (AMD EPYC), summing to 63 s.", "Together these used 87 vCPU-minutes."]}}